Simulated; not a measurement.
{"formula": "LiWSbO6", "space_group": "Pbcn", "property": "spin–orbit splittings at the band edges", "method": {"name": "r²SCAN with spin–orbit coupling", "program": "dft", "known_error": "In our tests on 11 semiconductors with no atom heavier than tellurium, r²SCAN's split-off energies were typically 5% under the measured ones (in Carrier and Wei, arXiv:cond-mat/0403409), while its gaps are usually too narrow, and its spin splittings have had only one test against measurement (Sakano et al., arXiv:1205.3005)."}, "notes": ["The bands, and so the gap, were made self-consistent with spin–orbit coupling, with no atom moved.", "The crystal has an inversion, which with time reversal keeps every level twofold, so no band's spins are split.", "The remaining notes are on the crystal's structure and ground state.", "In a wide-gap oxide of Ti, V, Nb, Ta, Mo or W, the gap in r²SCAN is typically 0 to 15% below the measured edge of absorption, by our tests."], "structure": {"cell": {"a": 4.683, "b": 17.485, "c": 4.992}, "sites": [["Li", "4c", 0, 0.0492, 0.25], ["W", "4c", 0, 0.3987, 0.25], ["Sb", "4c", 0, 0.7184, 0.25], ["O", "8d", 0.2047, 0.3646, 0.5584], ["O", "8d", 0.2431, 0.2933, 0.0777], ["O", "8d", 0.2475, 0.0415, 0.6047]], "relaxed_in": "r²SCAN", "starting_structure": "a calculated one from the Materials Project"}, "values": {"r²SCAN_gap_without_the_coupling_eV": 3.27, "r²SCAN_gap_with_the_coupling_eV": 3.27, "valence_top_at": "Γ", "conduction_bottom_at": "Γ", "valence_spin_splitting_meV": 0, "valence_spin_splitting_coefficient_α_eV_Å": 0, "conduction_spin_splitting_meV": 0, "conduction_spin_splitting_coefficient_α_eV_Å": 0}, "ground_state": {"method": "r²SCAN", "program": "dft", "energy_above_hull_meV_per_atom": 0, "magnetic_order": "none"}, "notes_on_the_results": {"notes": ["Without the coupling, neither edge is a threefold level that lies clear of the other bands, so no split-off energy is given."]}, "run_times": {"this_property": ["r²SCAN+SOC single point with band energies (36 atoms, 24 k-points, with a search for the band edges over many further k-points): 21 s on 16 vCPUs (AMD EPYC)."]}}